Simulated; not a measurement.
{"material": "amorphous Si₆₈Mg₃₂ oxynitride with 40% N", "nominal_atomic_percent": {"Mg": 13.33, "N": 23.33, "O": 35.0, "Si": 28.33}, "how_its_cells_were_made": "The learned potential PET-MAD-S 1.6 cooled 6 melts of about 101 atoms (starting temperature 3700 to 4200 K) at 82 to 92 K/ps, with its pressure corrected to DFT's, to 45% of their starting temperature, and then to 300 K in a few ps. VASP, in r²SCAN+rVV10 without spin, then relaxed each glass's atoms and volume at 0 K. Springs kept the hot anions from pairing. So fast a quench leaves more disorder than a real glass has, and the composition may really crystallise or unmix.", "cell": "Number 4 of 6. One cell's values scatter about the glass's.", "atoms_in_the_cell": {"Mg": 14, "N": 24, "O": 36, "Si": 29}, "structure": {"method": "A learned potential's quench, last relaxed in r²SCAN+rVV10 by our DFT code.", "cubic_cell_side_angstrom": 10.508, "positions_angstrom": {"Mg": [[7.19, 9.73, 7.1], [1.19, 8.09, 6.06], [6.71, 7.16, 9.18], [5.47, 3.32, 3.18], [0.17, 7.08, 3.11], [4.57, 9.01, 5.44], [1.99, 9.55, 3.49], [9.77, 0.79, 0.18], [3.86, 3.09, 8.76], [7.63, 0.33, 2.9], [8.79, 5.74, 1.14], [2.61, 2.14, 1.47], [2.71, 2.58, 4.55], [9.01, 6.32, 6.89]], "N": [[1.34, 3.38, 0.33], [0.17, 7.64, 7.81], [3.52, 1.48, 6.11], [2.38, 6.2, 7.56], [4.54, 7.36, 1.28], [9.73, 2.28, 1.95], [0.69, 2.68, 4.53], [9.33, 10.22, 8.76], [2.25, 7.86, 9.95], [7.74, 4.59, 7.35], [4.04, 5.73, 3.51], [8.64, 6.51, 4.78], [7.27, 8.58, 10.46], [6.35, 4.9, 4.91], [4.66, 9.41, 10.07], [0.61, 1.49, 8.93], [8.68, 7.51, 2.23], [5.41, 0.96, 8.14], [4.83, 4.67, 7.43], [6.16, 7.49, 3.67], [2.81, 10.25, 8.21], [9.97, 8.16, 10.39], [5.55, 3.25, 9.81], [4.27, 6.79, 5.78]], "O": [[5.96, 9.69, 2.01], [2.82, 5.39, 1.06], [2.63, 4.53, 5.53], [9.54, 2.34, 6.94], [8.82, 10.14, 1.47], [3.71, 2.73, 2.95], [8.74, 3.69, 4.98], [1.94, 3.6, 8.09], [1.61, 6.78, 4.58], [1.25, 8.38, 2.03], [1.28, 10.23, 0.16], [5.44, 4.72, 1.56], [8.14, 4.63, 2.78], [0.2, 4.65, 6.45], [7.16, 5.69, 10.32], [5.91, 0.08, 5.6], [9.47, 0.71, 3.95], [2.62, 9.42, 5.65], [4.59, 6.89, 8.98], [6.55, 0.79, 0.08], [7.79, 2.12, 8.73], [1.48, 0.87, 2.8], [8.98, 10.36, 6.35], [0.84, 0.47, 6.55], [3.13, 1.57, 10.09], [6.08, 2.65, 6.16], [7.77, 3.49, 0.68], [0.14, 8.92, 4.59], [7.07, 2.22, 2.89], [0.87, 5.69, 9.74], [0.21, 5.58, 1.76], [5.22, 8.95, 7.44], [8.03, 9.21, 4.28], [3.92, 8.97, 3.49], [9.81, 3.82, 9.0], [8.11, 7.86, 7.92]], "Si": [[5.09, 8.39, 2.58], [1.77, 4.73, 6.93], [8.02, 4.99, 4.38], [9.42, 9.9, 4.86], [6.42, 4.32, 0.21], [7.91, 7.65, 3.71], [6.17, 9.74, 0.34], [6.3, 1.84, 9.36], [0.77, 3.13, 9.31], [5.2, 1.31, 6.4], [8.58, 3.35, 8.05], [3.94, 7.86, 10.23], [10.14, 3.28, 5.62], [4.51, 10.01, 8.47], [10.08, 0.7, 7.6], [4.14, 6.17, 7.48], [1.37, 6.91, 8.8], [6.22, 4.23, 6.6], [5.37, 6.24, 4.52], [1.05, 8.61, 0.46], [4.17, 5.76, 1.82], [1.27, 5.0, 0.69], [8.28, 3.03, 2.15], [9.48, 8.55, 8.72], [0.13, 1.7, 3.24], [2.97, 6.0, 4.79], [8.64, 8.62, 0.94], [2.45, 0.25, 6.6], [2.01, 0.61, 9.47]]}}, "density": {"method": "The volume that VASP's r²SCAN+rVV10 gave after the learned potential's quench.", "known_error": "It was 4% from the measured density (root mean square) in 45 oxide glasses and dense films.", "g_per_cm3": 2.96}, "thermal_conductivity": {"method": "Calculated by the harmonic theory of Allen and Feldman, in r²SCAN+rVV10 without spin, by our plane-wave PAW DFT code. That relaxed the cell's atoms again at its volume, to 0.003 eV/Å, and found its force constants by perturbation theory, at 500 eV and Γ. They were interpolated to 4×4×4 wavevectors, with the long-ranged forces of the Born charges. A mode's diffusivity sums its couplings to the others by the heat flux, and we gave that sum's delta function a Gaussian's standard deviation of 1.5 meV, which is four spacings of the lower half of the modes. The modes have Bose–Einstein statistics, and the structure is frozen at every temperature. Anharmonicity, the long free paths of sound waves, any electrons' heat and a film's interfaces are left out.", "known_error": "It usually reads low, and it failed its check on films. For about 55 bulk oxide glasses at room temperature, it gave a median 0.8 of the measured value, and 0.65 to 1.1 for eight in ten. About a quarter of those were measured as diffusivities, which we multiplied by our own heat capacities. For 19 oxide and nitride films the median was 0.8 too, but that range was 0.5 to 1.6, and it predicted the changes between one laboratory's films no better than assuming none. In–Zn and In–Ga–Zn oxides read 0.45 to 0.75, and no oxide of Hf or Zr could be checked. Other temperatures are nearly unchecked, and the cold values can be much lower still, as Si₃N₄'s was at 100 K.", "cautions": ["Some of these results are doubtful; see the notes after them."], "at_300_k_w_per_m_k": 1.27, "along_x_y_and_z_at_300_k_w_per_m_k": [1.37, 1.2, 1.24], "by_temperature_w_per_m_k": {"100 K": 0.531, "150 K": 0.817, "200 K": 1.02, "250 K": 1.16, "300 K": 1.27, "400 K": 1.41, "500 K": 1.49, "600 K": 1.55}, "notes_on_the_results": {"cautions": ["In this cell, halving or doubling the Gaussian changes the value at 100 K by 11%."]}}, "dielectric_response": {"method": "Perturbation theory in r²SCAN+rVV10 by our DFT code, on a shifted 2×2×2 mesh, with the ions' part from the harmonic modes at Γ. One soft mode can dominate that part in a cell.", "known_error": "These weren't themselves checked against measurements. In 356 oxide cells both constants were a median 2% above those of a method in VASP, whose static constant erred by about 25% against measured oxides. That one was 1.6 to 1.8 times too high for five of nine films with much La or Zr, and only 0.4 to 0.6 of the four highest measured constants, those of Nb₂O₅, SrTa₂O₆, LaLuO₃ and a bismuth borate.", "electronic_dielectric_constant": 3.18, "static_dielectric_constant": 8.36, "mean_born_charges_e": {"Mg": 2.13, "N": -2.23, "O": -1.89, "Si": 3.16}}, "run_times": ["r²SCAN+rVV10 relaxation, perturbation theory with a field and Allen–Feldman sums in our DFT code (103 atoms): 316 s on 16 vCPUs (AMD EPYC)."]}